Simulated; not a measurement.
{"formula": "VI3", "space_group": "C2/c", "property": "orbital make-up of the electronic states", "method": {"name": "r²SCAN+U+rVV10 (U = 1 eV on V), with Löwdin's projections of the states", "program": "our DFT code", "known_error": "In our tests on eleven compounds of Cr to Ni, VASP's U, which acts on other orbitals than our DFT code's, gave the d states 1 to 9 points more of the valence edge, in one made the lowest empty state another band's, and moved the d states' centre up by up to 0.4 eV and the anion's p down by up to 0.6 in the five where those were compared, while another choice of orbitals often changes a share by 10 to 60% of itself."}, "notes": ["Our DFT code projects the states on free atoms' orbitals, made orthogonal by Löwdin's method, and our own script averages over energy, so counts and shares are approximate.", "A shell's centre is the mean energy of the middle 80% of its filled states, over all its element's atoms, and its marks are the means around their 10% and 90% points. Its count includes its share of the bonds, so a formally empty shell has one too.", "Energies are from the valence-band top, and states are counted down to −17 eV. A shell may have gaps between its marks, so its centre is a mean and needn't be a level. Weight in a distant band can pull a mark far out, and the centre too.", "The U lowers the filled states of the shell that it acts on and raises the empty ones, so these figures depend on its size.", "The shares of the highest filled and the lowest empty state are means over any states that are degenerate with them. Those within 0.3 eV can differ, since a flatter band nearby can outweigh that state.", "The rest of the states lies in shells that aren't named, such as most elements' outer s, or in no orbital, as between the atoms. Most metals' empty p shells aren't projected on, so their neighbours' counts and shares take in part of that weight.", "These states are calculated without spin–orbit coupling, which would split I 5p.", "The remaining notes are on the crystal's structure and ground state.", "In our tests on five chlorides and bromides, the gap in r²SCAN with a U was up to 1.5 eV too narrow.", "With spin–orbit coupling a gap in r²SCAN+U+rVV10 is usually too narrow, so it needn't be nearer the real one than the gap without.", "r²SCAN+U+rVV10 can choose the wrong magnetic order, or give one to a crystal that really has none.", "With a U, an order of the d orbitals can distort a crystal far more than it really does."], "caution": "The crystal's structure or ground state is in some doubt; see the notes after the results.", "structure": {"cell": {"a": 12.26, "b": 7.047, "c": 6.656, "beta": 91.17}, "sites": [["V", "4a", 0, 0, 0], ["I", "4e", 0, 0.3135, 0.25], ["I", "8f", 0.1566, 0.1572, 0.7465]], "relaxed_in": "r²SCAN+U+rVV10 (U = 1 eV on V)", "starting_structure": "a calculated one from the Open Quantum Materials Database"}, "values": {"filled_shells": {"V 3d": {"electrons_per_atom": 3.6, "centre_eV": -1.89, "lower_mark_eV": -3.6, "upper_mark_eV": -0.6}, "I 5p": {"electrons_per_atom": 5.3, "centre_eV": -2.02, "lower_mark_eV": -3.7, "upper_mark_eV": -0.5}}, "shares_within_0.3_eV_of_the_valence_band_top_percent": {"I 5p": 96, "V 3d": 4, "the rest": 1}, "shares_within_0.3_eV_of_the_conduction_band_bottom_percent": {"V 3d": 84, "I 5p": 15, "the rest": 1}, "shares_of_the_highest_filled_state_percent": {"I 5p": 99}, "shares_of_the_lowest_empty_state_percent": {"V 3d": 84, "I 5p": 15, "the rest": 1}}, "ground_state": {"method": "r²SCAN+U+rVV10", "program": "our DFT code", "energy_above_hull_meV_per_atom": 30, "magnetic_order": "antiferromagnetic"}, "notes_on_the_results": {"notes": ["The remaining notes are on the crystal's structure and ground state.", "The crystal's relaxation began in space group P-62m with 8 atoms in the primitive cell, and didn't keep that symmetry.", "The crystal lies 30 meV per atom above another structure of this formula, one built by analogy with a form of VCl₃, in space group P-1.", "The electrons with a U may settle in several states, and this is the lowest that a search found in this cell."]}, "run_times": {"this_property": ["Our DFT code, r²SCAN+U+rVV10 single point with density of states (16 atoms, 60 k-points, 360-point k-mesh for the density of states, spin-polarised): 7.6 min on 16 vCPUs (Intel Xeon)."]}}